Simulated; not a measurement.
{"material": "amorphous SiO₂/largely crystalline HfO₂ with an oxide layer of 50% La and 50% Zr", "family": "dipole layers between amorphous silica and largely crystalline hafnia", "design": {"dopant": "Zr", "codopant": "La", "share": 50}, "added_cations_1e14_per_cm2": {"La": 3.63, "Zr": 3.63}, "method": "Learned potentials made this structure. NEP89 quenched the two films, and PET-MAD relaxed them, and then, with every mass set to 25 u, melted the middle of the stack at 5000 K, held it at 3200 K for 4.5 ps, cooled it to 1400 K in 9 ps and then to 100 K, and relaxed it. r²SCAN at 500 eV (PAW, Γ point, dipole correction) then relaxed it for up to 12 steps, towards 0.12 eV/Å. Atoms tagged 0 stayed where the potentials put them, and those tagged 2 moved as one body. The undoped stacks' and crystalline oxides' values were calculated beforehand in the DFT code, with the same PAW files. A threshold shift is the vacuum step of a blank, which is the same stack with a layer of HfO₂, less this stack's.", "check_against_measurements": "This method missed its check: for six elements, differences between mean shifts were 0.32 V off, where 0.25 was allowed and predicting no change gives 0.44. That supports a large change's direction, and not its size. The other quantities are unchecked. No measured shift was compared for Zr.", "limits": "There is no silicon channel, gate metal or fixed charge, and the layer was put at the interface by hand. The potentials have no explicit long-range electrostatics. PET-MAD's energies favour large dipoles more than r²SCAN's do, so it probably exaggerates differences between layers. The slab's free faces can set its gap. The melt's height is fixed by an assumed volume for each oxide, which the added thickness mostly repeats.", "note": "This is one small glass. Its step scatters from glass to glass by 0.6 to 1.2 V, depending on the layer, so only the mean of many is a prediction. A state's shares are as the DFT code divides it among the atoms, and another division would give other shares.", "zero_of_the_shifts": "The blank only adds HfO₂ to HfO₂, which should shift nothing, yet its vacuum step lies 0.26 ± 0.05 V from that of the stack with no layer, for an unknown cause. So the zero of these shifts is unsure by about that much, and those from the blank were mostly more negative than the measured ones.", "threshold_shift_of_all_cells_V": {"mean": -0.437, "standard_error": 0.067, "cells": 128, "mean_from_the_stack_with_no_layer": -0.173}, "r2SCAN": {"vacuum_step_hafnia_less_silica_eV": -0.41, "slab_gap_eV": 4.265, "highest_filled_state_shares": {"O": 0.96, "Si": 0.0, "Hf": 0.04, "Zr": 0.0, "La": 0.0}, "lowest_empty_state_shares": {"O": 0.43, "Si": 0.01, "Hf": 0.38, "Zr": 0.03, "La": 0.15}, "threshold_shift_V": -1.293, "largest_force_left_eV_per_angstrom": 0.068, "dopants": {"La": {"effective_coordination_number": 5.92, "oxygen_bond_angstrom": 2.45, "share_of_its_oxygens_on_Si": 0.12, "share_of_its_oxygens_on_Hf": 0.84}, "Zr": {"effective_coordination_number": 5.11, "oxygen_bond_angstrom": 2.056, "share_of_its_oxygens_on_Si": 0.35, "share_of_its_oxygens_on_Hf": 0.6}}, "Si_O_Si_bridges": 43, "oxygens_on_one_Si": 10, "O_O_bonds": 0}, "structure_from_the_learned_potentials": {"cell_angstrom": [10.5, 10.5, 29.0], "elements": "O O O O O Si Si Si Si O Si Si O O O O O O O O Si Si O O Si Si O O O O Si O O Si Si O O Si O O Si Si Si Si O Si O O O O O O Si Si O O O Si O O O O O Si O O O O O Si O O Hf O Hf Hf Hf Hf O O O O O O O O O O O Hf O O O O O O O O O O O O O O Hf Hf Hf O O O O O Hf Hf Hf O O O O O Hf Hf Hf Hf Hf Hf O Hf O Hf Hf O O O O O Hf Hf O O Hf O O O O Zr La O O O La Zr O Zr O O Zr O La O La O O O O O", "tags": "0110100111100100111001010110001111000011111110111000011100000000001110012211112111212112212221211212122112122121212112121221222211221111212221121111111111111111111111", "positions_angstrom": [[1.5, 6.109, 8.515], [9.842, 1.679, 11.75], [9.091, 9.506, 11.562], [9.453, 1.032, 5.188], [8.877, 5.46, 15.525], [4.208, 8.184, 6.193], [9.647, 2.476, 5.983], [9.05, 7.857, 11.473], [2.079, 9.041, 10.674], [3.567, 9.542, 10.338], [7.51, 4.086, 9.52], [3.072, 6.487, 8.382], [7.533, 4.379, 7.884], [10.114, 4.112, 12.668], [8.498, 3.562, 5.569], [2.8, 2.696, 7.507], [2.289, 1.508, 9.846], [1.122, 3.541, 10.669], [5.049, 6.872, 11.918], [9.347, 2.106, 7.546], [7.524, 4.675, 6.298], [10.1, 3.286, 11.282], [7.769, 8.031, 7.627], [4.125, 3.021, 10.694], [6.704, 9.218, 7.656], [0.366, 7.262, 8.847], [7.5, 7.439, 11.453], [3.265, 4.152, 5.423], [8.193, 6.123, 5.913], [9.105, 8.671, 5.387], [2.512, 2.678, 10.997], [6.232, 2.629, 12.322], [9.47, 0.51, 9.602], [5.6, 2.306, 10.869], [9.963, 10.041, 5.699], [0.976, 9.902, 5.18], [5.645, 8.907, 6.472], [2.952, 1.328, 8.372], [5.576, 0.648, 10.92], [2.482, 2.669, 12.612], [6.538, 6.188, 11.806], [3.513, 6.649, 11.485], [10.056, 0.207, 11.058], [6.814, 9.078, 15.343], [9.807, 7.215, 10.125], [2.338, 2.895, 5.95], [8.503, 2.109, 14.562], [3.605, 6.496, 9.896], [6.772, 5.18, 10.513], [3.351, 7.867, 7.546], [0.69, 3.065, 5.818], [9.98, 10.101, 7.322], [4.397, 5.188, 6.061], [4.906, 10.215, 9.764], [5.911, 9.153, 9.096], [6.721, 5.531, 13.294], [5.934, 4.643, 5.858], [2.359, 10.478, 5.795], [3.961, 5.355, 7.629], [3.424, 9.337, 5.373], [2.252, 0.192, 7.427], [2.692, 1.472, 5.2], [4.458, 0.77, 8.635], [8.807, 7.499, 6.52], [10.143, 7.243, 7.383], [4.354, 6.725, 5.446], [1.326, 8.502, 9.342], [8.99, 3.769, 10.178], [6.593, 2.748, 9.668], [9.003, 0.622, 8.103], [7.481, 0.161, 7.673], [2.958, 5.437, 12.401], [3.923, 4.961, 23.391], [5.073, 3.21, 23.816], [2.431, 8.1, 19.245], [7.588, 5.032, 19.64], [9.711, 7.248, 14.823], [4.678, 0.301, 16.116], [10.323, 3.219, 23.82], [1.505, 10.296, 20.246], [3.645, 1.984, 15.757], [1.006, 3.12, 20.193], [2.631, 3.217, 23.767], [1.162, 6.758, 20.137], [5.393, 4.961, 22.002], [9.797, 0.805, 17.814], [3.949, 9.41, 19.239], [5.392, 8.462, 22.0], [10.319, 10.218, 23.815], [0.846, 10.386, 16.693], [7.877, 10.217, 23.766], [7.919, 8.466, 21.808], [5.394, 1.464, 21.997], [3.896, 4.002, 17.787], [2.628, 10.214, 23.763], [5.017, 1.273, 17.851], [9.139, 3.827, 19.068], [2.672, 1.469, 21.808], [1.9, 1.396, 18.225], [2.67, 8.468, 21.803], [4.069, 6.877, 19.583], [5.07, 10.213, 23.812], [5.068, 6.711, 23.815], [7.969, 8.637, 18.686], [9.628, 8.353, 19.733], [1.258, 10.219, 22.29], [5.757, 8.33, 19.42], [7.921, 4.965, 21.81], [10.319, 6.715, 23.816], [5.182, 8.991, 15.08], [7.876, 6.72, 23.766], [9.256, 6.327, 19.536], [6.511, 3.213, 22.29], [0.304, 1.237, 19.609], [1.261, 3.22, 22.292], [5.622, 1.175, 14.511], [6.62, 6.711, 20.243], [7.923, 1.468, 21.809], [6.357, 10.3, 19.991], [7.88, 3.217, 23.767], [4.439, 6.072, 17.76], [3.92, 8.462, 23.388], [9.171, 8.466, 23.394], [0.306, 4.876, 19.404], [6.507, 6.713, 22.291], [9.174, 4.965, 23.394], [2.626, 6.718, 23.759], [3.926, 1.463, 23.391], [1.027, 6.377, 14.508], [7.797, 0.188, 18.525], [6.509, 10.214, 22.29], [0.142, 8.468, 22.004], [7.576, 9.776, 14.09], [6.318, 3.418, 19.884], [2.708, 7.138, 17.408], [5.55, 7.746, 17.608], [9.174, 1.468, 23.395], [2.224, 2.978, 16.808], [0.144, 1.472, 22.004], [2.672, 4.963, 21.806], [1.256, 6.717, 22.287], [2.317, 4.057, 15.026], [7.595, 7.648, 15.45], [0.142, 4.967, 22.002], [6.297, 3.712, 15.755], [7.322, 1.165, 13.503], [3.883, 1.035, 19.824], [9.64, 7.329, 12.867], [7.549, 2.058, 17.727], [0.787, 1.768, 15.903], [9.26, 3.074, 16.455], [1.39, 4.688, 13.436], [6.823, 10.092, 16.655], [6.805, 5.63, 15.344], [6.531, 5.202, 17.849], [2.807, 9.878, 16.235], [5.881, 3.157, 17.768], [9.267, 10.41, 20.041], [3.056, 7.71, 15.2], [0.868, 4.327, 17.593], [4.477, 3.254, 14.052], [4.742, 6.064, 15.637], [2.44, 7.879, 11.794], [1.071, 10.154, 11.296], [0.571, 8.804, 18.366], [0.089, 8.912, 15.551]]}, "structure_after_r2SCAN": {"cell_angstrom": [10.5, 10.5, 29.0], "elements": "O O O O O Si Si Si Si O Si Si O O O O O O O O Si Si O O Si Si O O O O Si O O Si Si O O Si O O Si Si Si Si O Si O O O O O O Si Si O O O Si O O O O O Si O O O O O Si O O Hf O Hf Hf Hf Hf O O O O O O O O O O O Hf O O O O O O O O O O O O O O Hf Hf Hf O O O O O Hf Hf Hf O O O O O Hf Hf Hf Hf Hf Hf O Hf O Hf Hf O O O O O Hf Hf O O Hf O O O O Zr La O O O La Zr O Zr O O Zr O La O La O O O O O", "tags": "0110100111100100111001010110001111000011111110111000011100000000001110012211112111212112212221211212122112122121212112121221222211221111212221121111111111111111111111", "positions_angstrom": [[1.5, 6.109, 8.515], [9.827, 1.59, 11.705], [9.13, 9.39, 11.448], [9.453, 1.032, 5.188], [8.84, 5.266, 15.513], [4.208, 8.184, 6.193], [9.647, 2.476, 5.983], [9.036, 7.748, 11.394], [2.091, 8.999, 10.706], [3.561, 9.535, 10.339], [7.466, 4.057, 9.507], [3.072, 6.487, 8.382], [7.533, 4.379, 7.884], [10.024, 3.974, 12.689], [8.498, 3.562, 5.569], [2.8, 2.696, 7.507], [2.199, 1.471, 9.794], [1.076, 3.519, 10.718], [5.062, 6.855, 11.911], [9.347, 2.106, 7.546], [7.524, 4.675, 6.298], [10.022, 3.198, 11.282], [7.769, 8.031, 7.627], [4.075, 2.969, 10.56], [6.704, 9.218, 7.656], [0.36, 7.244, 8.839], [7.485, 7.364, 11.41], [3.265, 4.152, 5.423], [8.193, 6.123, 5.913], [9.105, 8.671, 5.387], [2.481, 2.617, 10.935], [6.254, 2.664, 12.155], [9.491, 0.478, 9.584], [5.568, 2.302, 10.754], [9.963, 10.041, 5.699], [0.976, 9.902, 5.18], [5.645, 8.907, 6.472], [2.952, 1.328, 8.372], [5.6, 0.635, 10.878], [2.501, 2.535, 12.526], [6.539, 6.117, 11.836], [3.551, 6.598, 11.457], [10.08, 0.123, 11.031], [6.813, 8.842, 14.907], [9.758, 7.118, 10.031], [2.338, 2.895, 5.95], [8.514, 1.711, 14.264], [3.636, 6.511, 9.869], [6.721, 5.126, 10.498], [3.351, 7.867, 7.546], [0.69, 3.065, 5.818], [9.98, 10.101, 7.322], [4.397, 5.188, 6.061], [4.898, 10.19, 9.753], [5.901, 9.133, 9.082], [6.7, 5.43, 13.283], [5.934, 4.643, 5.858], [2.359, 10.478, 5.795], [3.961, 5.355, 7.629], [3.424, 9.337, 5.373], [2.252, 0.192, 7.427], [2.692, 1.472, 5.2], [4.458, 0.77, 8.635], [8.807, 7.499, 6.52], [10.143, 7.243, 7.383], [4.354, 6.725, 5.446], [1.308, 8.474, 9.382], [8.932, 3.685, 10.171], [6.535, 2.719, 9.529], [9.003, 0.622, 8.103], [7.481, 0.161, 7.673], [3.003, 5.349, 12.308], [4.001, 4.524, 22.935], [5.151, 2.773, 23.36], [2.451, 7.816, 18.878], [7.66, 4.616, 19.258], [9.738, 6.941, 14.635], [4.647, 0.024, 15.679], [10.401, 2.783, 23.364], [1.652, 9.822, 19.785], [3.675, 1.746, 15.403], [1.061, 2.684, 19.744], [2.709, 2.781, 23.31], [1.277, 6.324, 19.692], [5.472, 4.525, 21.546], [9.842, 0.461, 17.425], [4.07, 8.992, 18.533], [5.471, 8.026, 21.543], [10.398, 9.782, 23.359], [0.876, 10.125, 16.248], [7.956, 9.78, 23.309], [7.998, 8.03, 21.352], [5.472, 1.028, 21.541], [3.903, 3.581, 17.513], [2.706, 9.778, 23.306], [5.037, 0.926, 17.43], [9.188, 3.449, 18.627], [2.75, 1.033, 21.351], [1.942, 0.95, 17.792], [2.749, 8.032, 21.347], [4.166, 6.559, 19.153], [5.148, 9.777, 23.356], [5.146, 6.275, 23.358], [8.025, 8.238, 18.184], [9.641, 7.94, 19.302], [1.337, 9.783, 21.833], [5.86, 7.875, 18.821], [8.0, 4.529, 21.354], [10.397, 6.279, 23.36], [5.186, 8.684, 14.689], [7.954, 6.283, 23.309], [9.315, 5.924, 19.168], [6.59, 2.777, 21.834], [0.396, 0.8, 19.18], [1.34, 2.783, 21.835], [5.624, 0.961, 14.173], [6.701, 6.337, 19.788], [8.001, 1.032, 21.353], [6.408, 9.848, 19.537], [7.958, 2.78, 23.311], [4.266, 5.603, 17.406], [3.999, 8.026, 22.932], [9.249, 8.03, 22.937], [0.357, 4.484, 19.03], [6.586, 6.277, 21.835], [9.252, 4.529, 22.938], [2.705, 6.282, 23.302], [4.004, 1.026, 22.935], [1.041, 6.1, 14.308], [7.874, -0.186, 18.105], [6.588, 9.778, 21.834], [0.221, 8.032, 21.547], [7.483, 9.55, 13.63], [6.4, 2.975, 19.511], [2.704, 6.809, 17.038], [5.742, 7.041, 17.027], [9.253, 1.032, 22.938], [2.23, 2.626, 16.466], [0.222, 1.036, 21.547], [2.75, 4.527, 21.349], [1.335, 6.281, 21.831], [2.342, 3.86, 14.84], [7.671, 7.471, 15.051], [0.22, 4.531, 21.545], [6.449, 3.473, 15.492], [7.274, 0.959, 13.131], [4.018, 0.562, 19.395], [9.713, 7.132, 12.688], [7.59, 1.668, 17.345], [0.806, 1.49, 15.489], [9.238, 2.83, 16.062], [1.431, 4.422, 13.245], [6.8, 9.755, 16.283], [6.778, 5.601, 15.491], [6.543, 4.792, 17.556], [2.791, 9.582, 15.71], [5.943, 2.766, 17.402], [9.341, 9.979, 19.62], [3.058, 7.382, 14.809], [0.918, 4.01, 17.227], [4.64, 3.296, 13.938], [4.616, 5.542, 15.304], [2.48, 7.829, 11.806], [1.099, 10.118, 11.334], [0.594, 8.411, 17.976], [0.041, 8.655, 15.209]]}, "run_times": ["melt and quench of 2 cells with the learned potential PET-MAD, 64 runs (166 atoms): 2,901 to 5,282 s each on 4 vCPUs (AMD EPYC, Intel Xeon).", "r²SCAN relaxation, 128 runs (166 atoms): 140 to 1,942 s each on 16 vCPUs (AMD EPYC, Intel Xeon).", "HSE06 single point, 4 runs (166 atoms): 425 to 568 s each on 16 vCPUs (AMD EPYC)."]}